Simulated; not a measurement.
{"formula": "Sc2MnAl", "space_group": "P4/mmm", "property": "magnetocrystalline anisotropy and orbital moments", "method": {"name": "r²SCAN with spin–orbit coupling, in the projected form, by second variation, summed by tetrahedra", "program": "dft", "known_error": "On 20 ferromagnetic metals in our tests, given their measured structures and orders, it had the measured easy direction for 16 and the anisotropy constant within a factor of two for 10, but another order can reverse its sign. r²SCAN has no unique form for spins that can tilt. On 60 random magnets with small cells, in the DFT code but with smearing, older PAW data and coarser k-meshes, the spin–orbit part in its multicollinear form, which we trust less, differed from the projected form's by a median of 21%, and had the other sign for 6. In the projected form, second variation came within 10% of self-consistent runs for 56 of the 58 of those that had both."}, "notes": ["The anisotropy is for 0 K, and includes the dipolar energy. We haven't tested the orbital moments against measurements.", "The remaining notes are on the crystal's structure and ground state.", "r²SCAN can give a metal moments that are too large, or that the real one lacks, and can choose the wrong order."], "caution": "The crystal's structure or ground state is in some doubt; see the notes after the results.", "structure": {"cell": {"a": 3.403, "c": 6.692}, "sites": [["Sc", "2g", 0, 0, 0.2442], ["Mn", "1c", 0.5, 0.5, 0], ["Al", "1d", 0.5, 0.5, 0.5]], "relaxed_in": "r²SCAN", "starting_structure": "a calculated one from the Alexandria database"}, "values": {"anisotropy_constant_MJ_per_m3": -0.086, "anisotropy_energy_meV_per_magnetic_atom": -0.042, "easy_plane_at_right_angles_to": "c", "direction_is_clear_of_the_k_point_error": true, "field_that_turns_it_out_of_the_plane_T": 0.48, "spin_magnetisation_T": 0.45, "orbital_moments_μB": {"spins along c": {"Mn": 0.012}, "spins along a": {"Mn": 0.011}}}, "ground_state": {"method": "r²SCAN", "program": "dft", "energy_above_hull_meV_per_atom": 37, "magnetic_order": "ferromagnetic", "kind_of_order_is_decided_in_this_method": false}, "notes_on_the_results": {"notes": ["Spin–orbit coupling is added to the collinear state by second variation. In r²SCAN the spin moments within atomic spheres are Sc −0.26, Mn 3.89 μB.", "The spins lie in the plane at right angles to c. Along c they cost 0.042 meV per magnetic atom more, so K = −0.086 MJ/m³, to within about 0.004 from the k-points and how they are summed.", "In meV per magnetic atom, the energy along a less that along c is made of +0.022 from spin–orbit coupling in second variation with smearing, +0.002 from removing the smearing and −0.066 from the dipolar fields between the atoms (without a sample's shape). Half the change in each element's spin–orbit energy is Sc −0.016, Mn +0.038, Al +0.001. That splits what two elements cause together equally between them, and would add up to the first part if second order were exact.", "Orbital moments are means over a site's atoms, projected on orthogonalised (Löwdin) atomic orbitals, in second variation, and positive where parallel to the atom's spin.", "As a magnet it has no easy axis, and so no magnetic hardness.", "The dipolar part is summed over the spin density of the run without spin–orbit coupling. It leaves out each atom's field on itself, taking an atom to be all the points that lie nearest to it. With touching spheres as the atoms, it would be −0.062 meV per magnetic atom, in place of −0.066.", "In its projected form, r²SCAN sees the spin density only along the direction that is being tested, so a tilt of the spins away from that direction has no exchange field.", "The finest k-mesh has 3,888 points. The directions' energies are summed on it by tetrahedra, which have no smearing but converge more slowly with the k-mesh. The density, the spin and orbital moments and the elements' shares have a Gaussian smearing of 0.1 eV. The PAW data and the cutoff, of 528 eV, are the defaults of the DFT code.", "The remaining notes are on the crystal's structure and ground state.", "The magnetic order is undecided, since the lowest states are too close to rank with confidence."]}, "run_times": {"this_property": ["r²SCAN single point (4 atoms, 486 k-points, spin-polarised): 7 s on 4 vCPUs (Intel Xeon).", "NumPy and SciPy, dipolar sum over the spin density: 1 s on 4 vCPUs (Intel Xeon).", "r²SCAN single point with force-theorem magnetic anisotropy, continued from the converged state (4 atoms, 486 k-points, 3,888-point k-mesh for the non-self-consistent bands, spin-polarised): 42 s on 4 vCPUs (Intel Xeon).", "Together these used 3.3 vCPU-minutes."]}}